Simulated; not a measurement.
{"formula": "Fe2OF3", "space_group": "Cm", "property": "band gap", "method": {"name": "HSE06, without phonons or spin–orbit coupling", "program": "dft", "known_error": "In our tests on 44 magnetic insulators of 3d metals, HSE06 missed the measured gap, mostly an edge of absorption, by 0.7 eV on average, and was usually too wide."}, "notes": ["The least direct gap is taken within one spin.", "Coordinates of k are in the reciprocal axes of the conventional cell.", "The remaining notes are on the crystal's structure and ground state.", "r²SCAN+U can choose the wrong magnetic order, or give one to a crystal that really has none."], "caution": "The crystal's structure or ground state is in some doubt; see the notes after the results.", "values": {"band_gap_eV": 1.56, "gap_type": "between opposite spins", "valence_top_at": "zone-boundary point k = (0, 0, 0.5)", "conduction_bottom_at": "zone-boundary point k = (1, 0, −0.5)", "least_direct_gap_eV": 1.6, "least_direct_gap_at": "zone-boundary point k = (0, 0, 0.5)", "sizes_of_the_largest_moments_within_atomic_spheres_μB": {"Fe": 3.92, "O": 0.17}}, "structure": {"cell": {"a": 8.957, "b": 6.887, "c": 6.228, "beta": 133.19}, "sites": [["Fe", "2a", 0, 0, 0], ["Fe", "2a", 0.0032, 0, 0.5089], ["Fe", "2a", 0.4623, 0, 0.7145], ["Fe", "2a", 0.539, 0, 0.2977], ["O", "2a", 0.1814, 0, 0.4263], ["O", "2a", 0.8275, 0, 0.5945], ["F", "2a", 0.2268, 0, 1.0004], ["F", "2a", 0.7834, 0, 0.0225], ["F", "4b", 0.0021, 0.3072, 0.5258], ["F", "4b", 0.0028, 0.3042, 0.993]], "relaxed_in": "r²SCAN+U (U = 2.5 eV on Fe)", "starting_structure": "a calculated one from the Materials Project"}, "ground_state": {"method": "r²SCAN+U", "program": "dft", "energy_above_hull_meV_per_atom": 47, "band_gap_eV": 0.98, "magnetic_order": "ferrimagnetic"}, "notes_on_the_results": {"notes": ["The valence top is in the spin of the negative moments, and the conduction bottom in the other.", "The remaining notes are on the crystal's structure and ground state.", "Another structure of this formula, one from the Materials Project in space group Amm2, lies 18 meV per atom below the crystal.", "Its opposed Fe moments are equal, as in an antiferromagnet, and it counts as ferrimagnetic only because no symmetry relates their sites."]}, "run_times": {"this_property": ["HSE06 single point with band energies (12 atoms, 60 k-points, bands at 6 k-points, spin-polarised): 68 s on 16 vCPUs (Intel Xeon)."]}}